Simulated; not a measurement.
{"formula": "Ag2AuGeTe4", "space_group": "I-42m", "property": "plasma frequency and Fermi velocity", "method": {"name": "r²SCAN+rVV10", "program": "The DFT code and BoltzTraP2 26.3.1", "known_error": "In our tests on 28 metals, its plasma frequencies missed the measured ones by 13% in the median and were mostly too high, most of all in the magnets Fe and FeSn, at 1.7 and 2.6 times the measured."}, "notes": ["BoltzTraP2 interpolated the bands from 89 irreducible k-points. The sums over the Fermi surface are at 300 K, without spin–orbit coupling. The plasma frequency is Drude's, unscreened. All electrons are taken to have one mean free path λ, which isn't calculated. Correlations that make electrons heavier are left out."], "structure": {"cell": {"a": 6.148, "c": 12.776}, "sites": [["Ag", "4d", 0, 0.5, 0.25], ["Au", "2a", 0, 0, 0], ["Ge", "2b", 0, 0, 0.5], ["Te", "8i", 0.2444, 0.2444, 0.3793]], "relaxed_in": "r²SCAN+rVV10", "starting_structure": "a calculated one from the Alexandria database"}, "values": {"plasma_frequency_eV": 2.86, "rms_fermi_velocity_1e5_m_per_s": 4.48, "resistivity_times_mean_free_path_1e-16_ohm_m2": 29.0, "lowest_plasma_frequency_eV": 2.76, "highest_plasma_frequency_eV": 2.9, "resistivity_times_mean_free_path_along_best_axis_1e-16_ohm_m2": 27.5, "resistivity_times_mean_free_path_along_worst_axis_1e-16_ohm_m2": 32.4}, "ground_state": {"method": "r²SCAN+rVV10", "program": "dft", "energy_above_hull_meV_per_atom": 57, "magnetic_order": "none"}, "notes_on_the_results": {"notes": ["The plasma frequency is 2.90 eV in the ab plane and 2.76 along c, with a root mean square of 2.86. On their own k-mesh, these sums have 0.47 states per eV and atom at the Fermi level.", "The resistivity times λ is 27.5 × 10⁻¹⁶ Ω m² in the ab plane and 32.4 along c, with a harmonic mean of 29.0."]}, "run_times": {"this_property": ["r²SCAN+rVV10 single point with band energies (8 atoms, 200 k-points, bands at 46 k-points): 27 s on 4 vCPUs (AMD EPYC).", "r²SCAN+rVV10 single point with band energies, 2 runs (8 atoms, 200 k-points): 14 s (bands at 89 k-points) and 32 s (bands at 320 k-points) on 16 vCPUs (AMD EPYC).", "BoltzTraP2, band interpolation and Boltzmann transport, 2 runs (8 atoms, 3 bands): 3 s (46 irreducible k-points) and 3 s (89 irreducible k-points) on 4 vCPUs (AMD EPYC).", "Together these used 14 vCPU-minutes."]}}